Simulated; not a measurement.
{"formula": "NpB4", "space_group": "P4/mbm", "property": "a calculation that gave no result", "of": {"calculation": "a slab", "settings": {"faces": 3, "most_electrons": 2100, "hybrid_electrons": 1200, "states": true, "thickness": 12, "hybrid": false}, "face": "(2 2 1)", "cut": "1 of 2"}, "method": {"name": "a slab, for the crystal as relaxed in r²SCAN", "program": "dft"}, "notes": ["The remaining notes are on the crystal's structure and ground state.", "A partly filled 5f shell has several states in r²SCAN, and a calculation can end in one that is up to 0.1 eV per atom above the lowest, with another gap and another ranking of the magnetic orders. In our tests, r²SCAN's volumes for metals with moments on uranium, plutonium or americium ran from 6% too small to 15% too large.", "The ground state's moments on neptunium are the spins alone, without the orbital moments that spin–orbit coupling brings. The real moments on neptunium, and their order, may be quite different, and in many such metals they vanish.", "DFT can miss strong correlation in the 5f bands of neptunium, so the real states at the Fermi level may be quite different.", "r²SCAN can give a metal moments that are too large, or that the real one lacks, and can choose the wrong order."], "structure": {"cell": {"a": 7.129, "c": 4.056}, "sites": [["Np", "4g", 0.1831, 0.6831, 0], ["B", "4e", 0, 0, 0.2021], ["B", "4h", 0.4127, 0.9127, 0.5], ["B", "8j", 0.0397, 0.1759, 0.5]], "relaxed_in": "r²SCAN", "starting_structure": "a calculated one from the Materials Project"}, "ground_state": {"method": "r²SCAN", "program": "dft", "energy_above_hull_meV_per_atom": 0, "magnetic_order": "antiferromagnetic"}, "notes_on_the_results": {"notes": ["The slab of (2 2 1) gave no values. A run needed more time or memory than it was given."]}, "run_times": {"this_calculation": ["The learned potential PET-OMat, first guess at the structure, which DFT may not use (40 atoms): 11 s on 4 vCPUs (Intel Xeon).", "The learned potential PET-OMat, screening and relaxations of candidate slabs, 5 runs: from 9 s (at most 96 atoms) to 7.1 min (at most 200 atoms, 9 faces) on 16 vCPUs, summing to 12 min.", "r²SCAN relaxation in a fixed cell, with its SCF unconverged, 3 runs (120 atoms, 16 k-points, spin-polarised, cell with vacuum): 62 min to 3.2 h each on 16 vCPUs (AMD EPYC), summing to 5.9 h.", "r²SCAN relaxation in a fixed cell (120 atoms, 16 k-points, spin-polarised, cell with vacuum, 7 steps): 4.1 h on 32 vCPUs (AMD EPYC).", "r²SCAN relaxation in a fixed cell, 2 runs (spin-polarised, cell with vacuum): 49 min (80 atoms, 30 k-points, 7 steps) and 3.2 h (120 atoms, 20 k-points, 8 steps) on 16 vCPUs (AMD EPYC).", "r²SCAN single point, with its SCF unconverged, 2 runs (120 atoms, 36 k-points, spin-polarised, cell with vacuum): 63 min to 1.7 h each on 32 vCPUs (AMD EPYC).", "r²SCAN single point, with its SCF unconverged (80 atoms, 56 k-points, spin-polarised, cell with vacuum): 59 min on 16 vCPUs (AMD EPYC).", "r²SCAN single point, out of memory (120 atoms, 36 k-points, spin-polarised, cell with vacuum): 7 s on 32 vCPUs (AMD EPYC).", "r²SCAN relaxation in a fixed cell, out of memory (120 atoms, 16 k-points, spin-polarised, cell with vacuum): 4 s on 32 vCPUs (AMD EPYC).", "r²SCAN single point, 2 runs (spin-polarised, cell with vacuum): 39 min (80 atoms, 56 k-points) and 74 min (120 atoms, 42 k-points) on 32 vCPUs (AMD EPYC).", "r²SCAN single point, 2 runs (40 atoms, spin-polarised): 4.6 min (560 k-points) and 6.2 min (546 k-points) on 16 vCPUs (AMD EPYC).", "Together these used 459 vCPU-hours."]}}